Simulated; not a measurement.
{"formula": "CaRhAs", "space_group": "I4/mmm", "property": "orbital make-up of the electronic states", "method": {"name": "r²SCAN, with Löwdin's projections of the states", "program": "our DFT code", "known_error": "In our tests on 61 crystals, our DFT code and VASP agreed within 0.05 eV on a centre and 1 point on a share nine times in ten, but another choice of orbitals often changes a share by 10 to 60% of itself, and typically moves a centre by 0.1 eV, or by 0.3 for an early metal's d and 0.7 for a metal's p."}, "notes": ["Our DFT code projects the states on free atoms' orbitals, made orthogonal by Löwdin's method, and our own script averages over energy, so counts and shares are approximate.", "A shell's centre is the mean energy of the middle 80% of its filled states, over all its element's atoms, and its marks are the means around their 10% and 90% points. Its count includes its share of the bonds, so a formally empty shell has one too.", "Energies are from the Fermi level, and states are counted down to −12 eV, or −17 for As 4s and As 4p. A shell may have gaps between its marks, so its centre is a mean and needn't be a level. Weight in a distant band can pull a mark far out, and the centre too.", "Densities of states are of both spins, and are converged to about 5%, except beside narrow peaks and in dips. Those at the Fermi level are averaged over about 0.1 eV, so beside a steep edge they take in its tail.", "The rest of the states lies in shells that aren't named, such as most elements' outer s, or in no orbital, as between the atoms. Most metals' empty p shells aren't projected on, so their neighbours' counts and shares take in part of that weight.", "The empty d shell of Ca is projected on for the shares, and not for the counts.", "The d shell of Ca is wide enough to take in part of the neighbours' states, so its weight at the Fermi level can be too high."], "caution": "The crystal's structure or ground state is in some doubt; see the notes after the results.", "structure": {"cell": {"a": 4.136, "c": 13.734}, "sites": [["Ca", "4e", 0, 0, 0.1559], ["Rh", "4c", 0, 0.5, 0], ["As", "4e", 0, 0, 0.3872]], "relaxed_in": "r²SCAN", "starting_structure": "a calculated one from the Alexandria database"}, "values": {"filled_shells": {"Rh 4d": {"electrons_per_atom": 8.4, "centre_eV": -2.76, "lower_mark_eV": -4.9, "upper_mark_eV": -1.2}, "As 4s": {"electrons_per_atom": 1.7, "centre_eV": -11.74, "lower_mark_eV": -12.6, "upper_mark_eV": -8.4}, "As 4p": {"electrons_per_atom": 4.1, "centre_eV": -3.75, "lower_mark_eV": -5.6, "upper_mark_eV": -1.2}}, "states_at_the_fermi_level_per_eV_per_atom": 0.56, "mean_states_per_eV_per_atom_in_ranges_from_the_fermi_level": {"−1.5 to 0 eV": 0.44, "−0.3 to 0 eV": 0.45, "0 to 0.3 eV": 0.76, "0 to 1.5 eV": 0.48}, "shares_at_the_fermi_level_percent": {"Rh 4d": 56, "As 4p": 22, "Ca 3d": 14, "As 4s": 2, "the rest": 6}, "states_at_the_fermi_level_per_eV_per_atom_of_its_element": {"Ca 3d": 0.24, "Rh 4d": 0.93, "As 4s": 0.033, "As 4p": 0.37}}, "ground_state": {"method": "r²SCAN", "program": "our DFT code", "energy_above_hull_meV_per_atom": 23, "magnetic_order": "none"}, "notes_on_the_results": {"notes": ["Within 1.5 eV of the Fermi level the density of states, per eV and atom and averaged over about 0.1 eV, is highest (1.14) at the lower end of that range. Within 1.5 eV of the Fermi level it is lowest (0.16) at −0.75 eV.", "The remaining notes are on the crystal's structure and ground state.", "Another structure of this formula, one from Alexandria in space group P-62m, lies 9 meV per atom below the crystal."]}, "run_times": {"this_property": ["Our DFT code, r²SCAN single point with density of states, 2 runs (6 atoms, 9×9×9 k-mesh, 17×17×17 k-mesh for the density of states): 16 to 17 s each on 16 vCPUs (Intel Xeon).", "Of these, the runs added for the analysis of the shells (methods run: r²SCAN) used 4.5 vCPU-minutes.", "Of these, the runs added for the analysis of the Fermi level (methods run: r²SCAN) used 4.3 vCPU-minutes.", "A calculation may also rest on runs that weren't added for it."]}}